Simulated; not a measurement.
{"formula": "ThPd2Si2", "space_group": "I4/mmm", "property": "electron–phonon coupling and superconductivity", "method": {"name": "Harmonic phonons and their coupling to the electrons by linear response in PBEsol, with spin–orbit coupling, and then the isotropic Eliashberg equations, with an assumed μ* of 0.13, the conventional value (arXiv:cond-mat/9604124), which we take at the phonons' root mean square energy", "program": "dft", "known_error": "In our tests on 11 heavy superconductors it gave 0.4 to 3.4 times the measured transition temperatures, and typically 0.8 times."}, "notes": ["The mesh of phonons stands for a supercell 12 Å wide. The electrons' smearing of 0.4 eV, with which the phonons were calculated, can hide a weak charge-density wave. For the sums over the Fermi surface, the phonons and their coupling were interpolated onto a much denser mesh.", "Spin fluctuations are left out, and if they are strong here they would lower the transition, or remove it.", "A transition temperature of zero means that none was found down to 0.1 K.", "Our own script gets the gap at 0 K, which is Δ and not 2Δ, from the isotropic transition by Mitrović's fit, the coherence length from that gap, and the penetration depth from λ and the plasma energy, as means over directions for a crystal without defects.", "It's in PBEsol since we don't run r²SCAN's linear response with spin–orbit coupling."], "caution": "Some of these results are doubtful; see the notes after them.", "values": {"electron_phonon_coupling_lambda": 0.37, "lambda_by_the_element_that_moves": {"Th": 0.1, "Pd": 0.19, "Si": 0.09}, "three_lowest_branches_share_of_lambda_percent": 31, "most_strongly_coupled_share_of_the_zone_that_gives_half_of_lambda_percent": 43, "superconducting_temperature_K": 0.14, "superconducting_temperature_at_other_mu_star_K": {"0.10": 0.39, "0.16": 0}, "superconducting_temperature_anisotropic_K": 0.23, "superconducting_temperature_by_mcmillans_formula_K": 0.16, "superconducting_temperature_by_allen_and_dynes_formula_K": 0.16, "superconducting_gap_meV": 0.022, "london_penetration_depth_nm": 48, "coherence_length_nm": 4100, "sommerfeld_coefficient_with_phonon_enhancement_mJ_per_K2_per_mol_of_formula_units": 7.3, "states_of_both_spins_at_fermi_level_per_eV_per_atom": 0.45, "plasma_energy_eV": 4.8, "root_mean_square_fermi_speed_1e6_m_per_s": 0.58, "coupling_weighted_logarithmic_mean_phonon_energy_meV": 15, "coupling_weighted_root_mean_square_phonon_energy_meV": 21, "lambda_times_mean_square_phonon_energy_meV2": 160, "phonon_energy_below_which_half_of_lambda_lies_meV": 13, "highest_phonon_energy_meV": 52}, "structure": {"cell": {"a": 4.224, "c": 10.006}, "sites": [["Th", "2a", 0, 0, 0], ["Pd", "4d", 0, 0.5, 0.25], ["Si", "4e", 0, 0, 0.3815]], "relaxed_in": "r²SCAN", "starting_structure": "a calculated one from the Materials Project"}, "ground_state": {"method": "r²SCAN", "program": "dft", "energy_above_hull_meV_per_atom": 0, "magnetic_order": "none"}, "notes_on_the_results": {"notes": ["The values aren't for the structure given, but for the one to which it relaxes again in PBEsol without spin–orbit coupling, where its volume is 2.2% smaller.", "The anisotropic transition temperature is from equations that let the gap vary over the Fermi surface, and follow the density of states away from the Fermi level. At a quarter of that temperature, the middle 90% of the states at the Fermi level have gaps of 0.015 to 0.043 meV, a spread of 92% of their mean. With a transition under 1 K, that spread is unsure, and isn't among the values.", "With an eighth of the points on the mesh for the Fermi surface, λ comes out within 1%, and the transition within 0.1 K. The full mesh's density of states is within 3% of the converged one. The phonons' own mesh wasn't refined. At q = (0.5, 0, 0.5) in the reciprocal axes of the cell that is given, where a distortion would double the primitive cell, the phonons are merely interpolated, so an instability there could be missed.", "The remaining notes are on the crystal's structure and ground state.", "Learned potentials relaxed some other structures of this formula and put them higher, and DFT didn't calculate them, so one may still be lower."]}, "run_times": {"this_property": ["PBEsol single point, 2 runs (5 atoms): 6 s (128 k-points) and 11 s (972 k-points) on 4 vCPUs (Intel Xeon).", "PBEsol relaxation (5 atoms, 512 k-points, 5 steps): 22 s on 4 vCPUs (Intel Xeon).", "PBEsol+SOC DFPT electron–phonon coupling with its ground state, Boltzmann resistivity and Eliashberg equations (5 atoms, 432 k-points, 16-point q-mesh, 8,192-point fine k- and q-mesh): 3.0 h on 60 vCPUs (Intel Xeon).", "Together these used 181 vCPU-hours."]}}